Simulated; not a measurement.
{"formula": "KAgPuBr6", "space_group": "P-31c", "property": "relaxed structure and formation energy", "method": {"name": "r²SCAN+rVV10", "program": "dft", "known_error": "On compounds of Pa to Cm in our tests, with or without rVV10, it missed over 50 measured formation enthalpies by 0.07 to 0.08 eV per atom and 147 volumes by 2.2% on average."}, "notes": ["A learned potential took the relaxation's first steps, and DFT finished it. No distortion of lower symmetry was looked for, except any that an order of spins or orbitals brings, so the crystal may be unstable against one.", "The values with spin–orbit coupling rest on a further run, with no atom moved and the spins started along c. All the others leave it out. With Pa to Cm we haven't tested the coupling's effect on the formation energy against measurement, and it can differ much between functionals and between programs.", "The hull is built from a list of measured and predicted phases of these elements, in the same method. Most of those were relaxed by a learned potential and then loosely by DFT, which in a few left the potential's cell as it was.", "In our tests the cohesive energies of 22 transition metals missed by 0.4 eV per atom on average, and a compound carries its elements' errors in proportion.", "In our tests the cohesive energies of Th to Cm missed by up to 1 eV per atom.", "The density takes Pu's mass number as 244.", "The formation energy is relative to bcc K, fcc Ag, distorted δ-Pu (not its usual form, antiferromagnetic in r²SCAN+rVV10, unlike the real metal) and solid Br₂.", "Our list of phases has no other structure of this formula, so none was compared.", "A partly filled 5f shell has several states in r²SCAN, and a calculation can end in one that is up to 0.1 eV per atom above the lowest, with another gap and another ranking of the magnetic orders.", "The moments on plutonium are the spins alone, without the orbital moment, which opposes the spin and is usually as large or larger. The real moments on plutonium, and their order, may be quite different, or they may vanish. With five 5f electrons plutonium's real moment is about 1 μB at most, and with six it is zero, so a larger spin here doesn't mean a larger real moment.", "Plutonium has no stable isotope, so this crystal is radioactive.", "Its two gaps alone don't show whether spin–orbit coupling has inverted the bands.", "r²SCAN+rVV10 can choose the wrong magnetic order, or give one to a crystal that really has none."], "caution": "Some of these results are doubtful; see the notes after them.", "values": {"formation_energy_eV_per_atom": -1.413, "energy_above_hull_meV_per_atom": 32, "cohesive_energy_eV_per_atom": 3.27, "band_gap_eV": 0.41, "gap_is_direct": false, "least_direct_gap_eV": 0.46, "density_g_per_cm3": 4.67, "volume_Å3_per_atom": 34.42, "magnetic_order": "antiferromagnetic", "kind_of_order_is_decided_in_this_method": false, "net_moment_μB_per_formula_unit": 0.0, "formation_energy_with_spin_orbit_eV_per_atom": -1.421, "band_gap_with_spin_orbit_eV": 0.65, "dimensions_of_bonding": 3, "is_polar": false, "nearest_neighbours_Å": {"Pu–Br": 2.77, "Ag–Br": 2.85, "K–Br": 3.2}, "neighbours": {"K": "6 Br at 3.20 Å [KBr₆ octahedron]", "Ag": "6 Br at 2.85 Å [AgBr₆ octahedron, angles 83 to 96°]", "Pu": "6 Br at 2.77 Å [PuBr₆ octahedron, angles 86 to 96°]", "Br": "1 Pu at 2.77 Å, 1 Ag at 2.85 Å and 1 K at 3.20 Å"}, "lowest_mixture_of_other_formulas": [{"formula": "K2PuBr6", "space_group": "P2_1/c", "share_of_atoms": 0.5, "formation_energy_eV_per_atom": -1.814, "structure_is_from": "Alexandria"}, {"formula": "Ag5Br6", "space_group": "C2/m", "share_of_atoms": 0.244, "formation_energy_eV_per_atom": -0.418, "structure_is_from": "Alexandria"}, {"formula": "PuBr4", "space_group": "C2/c", "share_of_atoms": 0.167, "formation_energy_eV_per_atom": -1.583, "structure_is_by_analogy": true}, {"formula": "PuBr3", "space_group": "C2/m", "share_of_atoms": 0.089, "formation_energy_eV_per_atom": -1.936, "structure_is_from": "the Materials Project"}], "energy_above_that_mixture_meV_per_atom": 32}, "structure": {"cell": {"a": 7.201, "c": 13.796}, "sites": [["K", "2b", 0, 0, 0], ["Ag", "2c", "1/3", "2/3", 0.25], ["Pu", "2d", "2/3", "1/3", 0.25], ["Br", "12i", 0.0088, 0.369, 0.6326]], "relaxed_in": "r²SCAN+rVV10", "before_relaxation": {"source": "a calculated one from the Alexandria database", "space_group": "P-31c", "cell": {"a": 7.277, "c": 14.715}, "sites": [["K", "2b", 0, 0, 0], ["Ag", "2c", "1/3", "2/3", 0.25], ["Pu", "2d", "2/3", "1/3", 0.25], ["Br", "12i", 0.013, 0.3684, 0.6392]]}}, "notes_on_the_results": {"notes": ["Through its 6 Br, Ag shares edges with 3 Pu. Through its 6 Br, Pu shares edges with 3 Ag. That count leaves out K.", "The magnetic order is undecided, since the lowest states are too close to rank with confidence.", "A distortion to a lower symmetry strains the crystal by up to 1.1% and shifts atoms by up to 0.05 Å, which is averaged out in the structure that is given.", "The band gap is indirect, from A to a point near k = (0.44, −0.22, 0.16). The least direct gap lies at A. r²SCAN puts the filled 5f levels of plutonium too high and the empty ones too low, so the real gap may be much wider than r²SCAN's, as it was by 1.5 to 2 eV in our tests of three dioxides. Here k is in the reciprocal axes of the conventional cell."]}, "run_times": {"relaxation_and_ground_state": ["The learned potential PET-OMat, first guess at the structure, which DFT may not use (18 atoms): 9 s on 4 vCPUs (AMD EPYC).", "r²SCAN+rVV10 single point, 15 runs (spin-polarised): from 20 s (18 atoms, 32 k-points) to 10 min (36 atoms, 32 k-points, light settings) on 16 vCPUs, summing to 49 min.", "r²SCAN+rVV10 relaxation, 4 runs (spin-polarised): from 96 s (18 atoms, 48 k-points, 2 steps) to 20 min (36 atoms, 48 k-points, 2 steps) on 16 vCPUs, summing to 39 min.", "r²SCAN+rVV10 relaxation (36 atoms, 16 k-points, spin-polarised, 8 steps): 46 min on 32 vCPUs (Intel Xeon).", "r²SCAN+rVV10 relaxation, with its SCF unconverged (36 atoms, 16 k-points, spin-polarised): 14 min on 16 vCPUs (Intel Xeon).", "r²SCAN+rVV10 single point with band energies, 3 runs (18 atoms, spin-polarised): from 3.3 min (24 k-points, bands at 12 k-points) to 7.8 min (80 k-points, bands at 30 k-points) on 16 vCPUs, summing to 17 min.", "r²SCAN+rVV10+SOC single point with band energies, 2 runs (18 atoms, 24 k-points): 6.5 min (bands at 12 k-points) and 1.9 h (with a search for the band edges over many further k-points) on 16 vCPUs.", "Together these used 89 vCPU-hours."]}}